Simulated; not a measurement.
{"property": "formation energy and charge levels of a defect in a 2D semiconductor or insulator", "host": "monolayer GaSe (GaSe type)", "formula": "GaSe", "defect": "an adatom of Se", "symbol": "Se_ad", "series": ["Adatoms on monolayer GaSe, with what is put in changing", "Monolayers with Se as an adatom, with the host changing"], "method": "Plane-wave PAW DFT in our DFT code, on a free-standing monolayer that repeats only in its plane, with no symmetry and no vibrations. r²SCAN+rVV10 made 85 rough relaxations in a cell of 48 sites at one k-point, from different sites, remade bonds, random moves and net spins, and from the lowest neutral shapes among 120 relaxations in the learned potential PET-MAD and in another. r²SCAN+rVV10 relaxed the lowest few at each charge in the main cell of 144 sites at Γ, and HSE06, which has no dispersion here, relaxed the lowest few of those, and each charge's shape at the next. r²SCAN+rVV10 also tried HSE06's lowest. rev-vdW-DF2 relaxed only r²SCAN+rVV10's lowest, or failing that HSE06's. Each of these three functionals has its own lattice, which is held. Forces were brought under 0.025 eV/Å. The charges from −2 to +2 were tried. The screened hybrid is a single point on HSE06's structure. It is r²SCAN with a share of exact exchange that follows the sheet's calculated screening, from 13% at short range to 100% at long range. Spin–orbit coupling is only in the values that name it, which are single points with any moment along the normal. Each listed charge's lowest state in the main cell was tested by our DFT code's search for lower electronic states. A charged cell is corrected to a lone defect by our own form of the dielectric-slab correction (after Komsa and others, Phys. Rev. X 4, 031044), with r²SCAN+rVV10's static polarisabilities and the far atoms' potentials.", "lab_check_and_known_error": "This kind missed its lab check for levels, sites and ionisation energies, and passed it for the type of doping. The levels were measured by tunnelling in Mo and W dichalcogenides on substrates, while these sheets are free, and are themselves uncertain by 0.1 to 0.35 eV. With spin–orbit shifts added, HSE06's one-electron levels missed 21 measured depths by 0.30 eV on average (14% of the gap, against a mark of 10%), mostly by being shallower, and ordered 87% of clearly different pairs rightly. Its charge transition levels missed 12 by 0.29 eV (15%), the screened hybrid's by 0.27 (14%), and both ordered only 55% rightly. HSE06 had the measured type of doping in 24 of 26 cases, and the site, shape or spin in 10 of 14, some of them measured on thicker crystals, and two hosts' ionisation energies missed by 3% on average. Before doubtful measurements were set aside those were 25 of 29, 10 of 15 and, for three hosts, 6%. No formation energy was checked against a measurement. In r²SCAN+rVV10, and mostly in Mo and W dichalcogenides, a cell about twice as large moved formation energies and levels by 0.02 eV on average (under 1% of the mean energy or gap), though a shallow carrier's can move by 0.2. In that functional VASP repeated 49 formation energies to 0.02 eV on average (0.7% of their mean size), and 99 levels to under 0.01 eV (0.3% of the gap). In 59 cases from across this kind, a search with three times the starts found an HSE06 state that was over 0.1 eV lower (4% of a typical gap) at 10 of 195 charges, by up to 0.85 eV, though at none in a Mo or W dichalcogenide.", "definitions": "A defect counts as named while its guests stay near their sites and no other atom leaves its own by most of a bond. Other defects of the same atoms, such as swaps, weren't searched in full. Charge transition levels are thermodynamic, between the lowest shapes and spins found at each charge, and include the weakly screened energy of charging a sheet in vacuum. Of the band gaps, only the screened hybrid's and G₀W₀'s have that energy too, so a level just beyond another method's edge (a negative depth) can be inside a free sheet's gap. The screened hybrid's depths can be a few tenths of an eV too large, as its gap is mostly wider than G₀W₀'s and lacks spin–orbit coupling. A substrate or a dielectric would narrow the gap, and make donors and acceptors shallower. A carrier spreads over the cell if its mean weight on the outer half of the atoms is over 60% of that on all. A charge that is only such a carrier isn't counted, and a method that doesn't hold a charge has no value for its levels. A defect that is positive at mid-gap acts as a donor, and one that is negative as an acceptor, while a neutral one may still be a deep trap. There two charges are given where a level lies within 0.1 eV, and a neutral defect's spread carrier counts as given up. The screening length is 2π times the in-plane polarisability. One-electron levels are Kohn–Sham eigenvalues above that method's valence band, aligned by the far atoms with no charge correction. They're among the ten bands on either side of the last filled one, less those that spread over the cell. Without spin or spin–orbit coupling each holds two electrons. HSE06's solid reservoirs have r²SCAN+rVV10's cells, which are scaled to its own minimum unless they hold layers, chains or molecules. In a limit that is rich in one of the host's elements, the monolayer sets the other's, and no further compound is considered. A method in which the monolayer is unstable against its elements has no such limits. Heights count from the bent sheet, and nearest atoms are in Å from the defect's middle, with z along the normal. Moments are Hirshfeld's. A small v is a vacancy.", "notes": ["In HSE06 and r²SCAN+rVV10 neutral Se_ad is metastable, since the same atoms are lower as another defect, which is described at the end. No barrier between them was calculated, and no other neutral value is of that form.", "Se_ad(+1) is counted, in r²SCAN+rVV10 and the runs that start from it, with another shape. There: One Se lies 1.96 Å beyond the sheet's outer plane of atoms, in line with a site of Se along the normal, with 1 Se at 2.29 Å.", "In HSE06 the charge -1 is stable over less than 0.15 eV, which is within the method's error."], "host_values": {"lattice_constants_Å": {"HSE06": [3.776], "r²SCAN+rVV10": [3.751], "rev-vdW-DF2": [3.793]}, "bonds_in_HSE06_Å": {"Ga–Ga": [2.46], "Ga–Se": [2.47]}, "band_gap_eV": {"HSE06": 2.85, "screened hybrid": 3.74, "r²SCAN+rVV10": 2.59, "rev-vdW-DF2": 1.86, "r²SCAN+rVV10 with spin–orbit coupling": 2.57, "G₀W₀ from r²SCAN, on HSE06's structure": 3.68}, "valence_band_from_the_vacuum_eV": {"HSE06": -6.31, "screened hybrid": -6.79, "r²SCAN+rVV10": -6.08, "rev-vdW-DF2": -6.02, "r²SCAN+rVV10 with spin–orbit coupling": -6.06}, "static_screening_length_in_r²SCAN+rVV10_Å": 37.5, "carriers_trapped_by_the_perfect_sheet": {"about": "In the same cells and methods, the sheet with no defect was searched for a pair of holes or of electrons that traps itself, from joined atoms and broken bonds, and in HSE06 for a single carrier, from a few distortions. A positive depth means that they are lower trapped than in the band, and a negative one that the state is metastable. No barrier to trapping was calculated, and none of this was checked against a measurement.", "states": [{"carriers": "two electrons", "structure_in_HSE06": "One Ga lies 0.44 Å inwards and 0.91 Å sideways from a site of Ga, with 2 Ga at 2.42 and 2.65 Å and 2 Se at 2.49 Å. From it, that site's other neighbours are 1 Se at 3.48 Å. One Ga lies 0.45 Å inwards and 0.92 Å sideways from a site of Ga, with 2 Ga at 2.42 and 2.65 Å and 2 Se at 2.48 and 2.50 Å. From it, that site's other neighbours are 1 Se at 3.50 Å. Those two sites are 4.51 Å apart.", "transition": "(0/-2)", "below_the_conduction_band_eV": {"HSE06": -0.55, "screened hybrid": -0.11, "r²SCAN+rVV10": -0.57}}, {"carriers": "a hole", "structure_in_HSE06": "No bond is made or broken. The largest moment is 0.08 μB, on Se.", "transition": "(+1/0)", "above_the_valence_band_eV": {"HSE06": -0.27, "screened hybrid": 0.17}}, {"carriers": "two holes", "structure_in_HSE06": "Of the host's atoms, these have drawn apart: Ga–Ga from 2.46 to 4.26 Å.", "transition": "(+2/0)", "above_the_valence_band_eV": {"HSE06": -0.57, "screened hybrid": -0.21, "r²SCAN+rVV10": -0.91}}]}, "formation_energy_eV_per_formula_unit": {"HSE06": -1.42, "r²SCAN+rVV10": -1.26, "rev-vdW-DF2": -1.06}}, "formation_energy_when_neutral_eV": {"caution": "Some of these results are doubtful; see the notes after them.", "from solid Se (P3_121)": {"HSE06": 1.51, "r²SCAN+rVV10": 1.58, "rev-vdW-DF2": 1.51}, "Ga-rich": {"HSE06": 2.93, "r²SCAN+rVV10": 2.84, "rev-vdW-DF2": 2.57}, "Se-rich": {"HSE06": 1.51, "r²SCAN+rVV10": 1.58, "rev-vdW-DF2": 1.51}, "notes_on_the_results": {"caution": ["At the charge 0 the same atoms were 0.9 eV lower as another defect, in HSE06, which isn't counted."]}}, "energy_released_as_the_free_neutral_atom_joins_the_sheet_eV": {"HSE06": 0.85, "r²SCAN+rVV10": 1.12, "rev-vdW-DF2": 1.3}, "charge_with_the_Fermi_level_at_mid_gap": {"HSE06": "0", "screened hybrid": "0", "r²SCAN+rVV10": "0", "rev-vdW-DF2": "0"}, "charges_stable_within_the_gap": {"HSE06": [1, 0, -1], "screened hybrid": [1, 0, -1]}, "charge_transition_levels": [{"transition": "(+2/+1)", "from_the_vacuum_eV": {"HSE06": -6.7, "screened hybrid": -6.83, "r²SCAN+rVV10": -6.78, "rev-vdW-DF2": -6.74, "r²SCAN+rVV10 with spin–orbit coupling": -6.8}, "above_the_valence_band_eV": {"HSE06": -0.39, "screened hybrid": -0.04, "r²SCAN+rVV10": -0.7, "rev-vdW-DF2": -0.72, "r²SCAN+rVV10 with spin–orbit coupling": -0.75}, "below_the_conduction_band_eV": {"HSE06": 3.24, "screened hybrid": 3.78, "r²SCAN+rVV10": 3.29, "rev-vdW-DF2": 2.58, "r²SCAN+rVV10 with spin–orbit coupling": 3.32}, "notes_on_the_results": {"caution": ["In HSE06 and the screened hybrid the perfect sheet's own level for trapped holes is deeper than this one or within 0.2 eV of it, so in this step the defect holds them little better, if at all. At the charge +1, r²SCAN+rVV10 has another shape or spin than HSE06, and rev-vdW-DF2 starts from that."]}}, {"transition": "(+1/0)", "caution": "Some of these results are doubtful; see the notes after them.", "from_the_vacuum_eV": {"HSE06": -6.01, "screened hybrid": -6.13, "r²SCAN+rVV10": -6.1, "rev-vdW-DF2": -6.07, "r²SCAN+rVV10 with spin–orbit coupling": -6.08}, "above_the_valence_band_eV": {"HSE06": 0.3, "screened hybrid": 0.66, "r²SCAN+rVV10": -0.02, "rev-vdW-DF2": -0.06, "r²SCAN+rVV10 with spin–orbit coupling": -0.02}, "below_the_conduction_band_eV": {"HSE06": 2.55, "screened hybrid": 3.08, "r²SCAN+rVV10": 2.61, "rev-vdW-DF2": 1.92, "r²SCAN+rVV10 with spin–orbit coupling": 2.59}, "notes_on_the_results": {"caution": ["At the charge +1, r²SCAN+rVV10 has another shape or spin than HSE06, and rev-vdW-DF2 starts from that. At the charge 0 the same atoms were 0.9 eV lower as another defect, in HSE06, which isn't counted."]}}, {"transition": "(0/-1)", "caution": "Some of these results are doubtful; see the notes after them.", "from_the_vacuum_eV": {"HSE06": -3.59, "screened hybrid": -3.61, "r²SCAN+rVV10": -3.48, "rev-vdW-DF2": -3.74, "r²SCAN+rVV10 with spin–orbit coupling": -3.49}, "above_the_valence_band_eV": {"HSE06": 2.72, "screened hybrid": 3.18, "r²SCAN+rVV10": 2.6, "rev-vdW-DF2": 2.27, "r²SCAN+rVV10 with spin–orbit coupling": 2.57}, "below_the_conduction_band_eV": {"HSE06": 0.12, "screened hybrid": 0.56, "r²SCAN+rVV10": -0.01, "rev-vdW-DF2": -0.41, "r²SCAN+rVV10 with spin–orbit coupling": 0.0}, "notes_on_the_results": {"caution": ["At the charge 0 the same atoms were 0.9 eV lower as another defect, in HSE06, which isn't counted."]}}, {"transition": "(-1/-2)", "caution": "Some of these results are doubtful; see the notes after them.", "from_the_vacuum_eV": {"HSE06": -2.87, "screened hybrid": -2.83, "r²SCAN+rVV10": -3.05, "rev-vdW-DF2": -3.46, "r²SCAN+rVV10 with spin–orbit coupling": -3.04}, "above_the_valence_band_eV": {"HSE06": 3.44, "screened hybrid": 3.96, "r²SCAN+rVV10": 3.04, "rev-vdW-DF2": 2.56, "r²SCAN+rVV10 with spin–orbit coupling": 3.02}, "below_the_conduction_band_eV": {"HSE06": -0.59, "screened hybrid": -0.22, "r²SCAN+rVV10": -0.45, "rev-vdW-DF2": -0.69, "r²SCAN+rVV10 with spin–orbit coupling": -0.45}, "notes_on_the_results": {"caution": ["In HSE06 and the screened hybrid the perfect sheet's own level for trapped electrons is deeper than this one or within 0.2 eV of it, so in this step the defect holds them little better, if at all. At the charge -2 the same atoms were 0.7 eV lower as another defect, in HSE06, which isn't counted."]}}], "agreement_of_the_methods": "HSE06, r²SCAN+rVV10 and rev-vdW-DF2 agree on the sign of the formation energy from the elements, and span 0.07 eV, or 4% of the largest. HSE06, screened hybrid, r²SCAN+rVV10 and rev-vdW-DF2 agree on its charge at mid-gap. From the vacuum, the 4 functionals' (+2/+1) levels span 0.13 eV, or 5% of HSE06's gap. From the vacuum, the 4 functionals' (+1/0) levels span 0.12 eV, or 4% of HSE06's gap. From the vacuum, the 4 functionals' (0/-1) levels span 0.26 eV, or 9% of HSE06's gap. From the vacuum, the 4 functionals' (-1/-2) levels span 0.63 eV, or 22% of HSE06's gap.", "states": [{"charge": 2, "method": "HSE06", "net_spin_μB": 0, "structure": "One Ga lies 1.47 Å outwards and 0.23 Å sideways from a site of Ga, with 4 Se at 2.33 (×2), 2.40 and 2.59 Å. From it, that site's other neighbours are 1 Ga at 3.98 Å. One Se lies 1.25 Å inwards and 0.52 Å sideways from a site of Se, with 4 Ga at 2.40, 2.62, 2.66 and 2.72 Å. One Se lies 1.84 Å beyond the sheet's outer plane of atoms, bridging two atoms, with 1 Ga at 2.33 Å and 1 Se at 2.39 Å. Those two sites are 2.47 Å apart. The sheet bends by 0.3 Å across the cell.", "Bader_charges_e": ["Ga +1.10", "Se -0.83", "Se -0.22"], "one_electron_levels_in_the_gap_eV": {"HSE06": ["2.16: empty, 67% on Se, 33% on Ga", "2.21: empty, 50% on Ga, 50% on Se", "2.62: empty, 53% on Se, 47% on Ga", "2.74: empty, 51% on Ga, 49% on Se", "2.83 (×2): empty, 56% on Ga, 44% on Se"], "r²SCAN+rVV10 with spin–orbit coupling": ["1.61 (×2): empty", "1.75 (×2): empty", "2.16 (×2): empty", "2.36 (×2): empty", "2.41 (×2): empty", "2.48 (×2): empty"]}, "charge_correction_eV": 2.99, "nearest_atoms": ["Ga -0.38 0.76 2.72", "Se 1.01 -0.24 1.05", "Se -1.62 -0.51 4.23", "Se -0.39 3.11 2.73", "Se -2.45 -0.60 2.00", "Ga -0.13 0.37 -1.23", "Ga 3.49 0.72 0.89", "Ga 1.36 -2.93 0.89", "Se 3.25 -3.72 2.22", "Se 5.09 -0.54 2.23", "Ga 3.50 0.58 -1.55", "Se 1.57 -0.61 -2.59", "Ga 1.48 -2.87 -1.55", "Se -0.39 -3.82 2.34", "Se 3.37 2.67 2.35"], "next_states_found": [{"higher_by_eV": {"HSE06": 0.58}, "net_spin_μB": 0, "structure": "One Se lies 1.55 Å beyond the sheet's outer plane of atoms, bridging two atoms, with 2 Se at 2.40 Å."}]}, {"charge": 1, "method": "HSE06", "net_spin_μB": 1, "structure": "One Ga lies 1.60 Å outwards from a site of Ga, with 4 Se at 2.33, 2.43 (×2) and 2.47 Å. From it, that site's other neighbours are 1 Ga at 4.18 Å. One Se lies 1.03 Å from the sheet's middle plane, in a hollow, with 4 Ga at 2.47, 2.54 and 2.67 (×2) Å. One Se lies 2.51 Å outwards and 0.95 Å sideways from a site of Se, with 1 Ga at 2.33 Å. From it, that site's other neighbours are 2 Ga at 4.92 Å. Those two sites are 2.47 Å apart. The sheet bends by 0.3 Å across the cell.", "largest_moments_μB": ["Se 0.92"], "Bader_charges_e": ["Ga +1.11", "Se -0.86", "Se -0.33"], "one_electron_levels_in_the_gap_eV": {"HSE06": ["2.56: up, empty, 52% on Ga, 48% on Se", "1.26: down, empty, 91% on Se, 9% on Ga", "2.56: down, empty, 52% on Ga, 48% on Se"], "r²SCAN+rVV10 with spin–orbit coupling": ["0.05: empty", "1.96: empty", "2.08: empty"]}, "charge_correction_eV": 0.73, "nearest_atoms": ["Ga -0.86 0.50 2.87", "Se 0.49 -0.28 0.95", "Se 0.20 -0.13 4.84", "Se -0.86 2.92 2.68", "Se -2.96 -0.71 2.68", "Ga -0.54 0.32 -1.30", "Ga 0.95 -2.90 0.86", "Ga 2.99 0.63 0.85", "Se 4.66 -0.59 2.19", "Se 2.84 -3.74 2.19", "Ga 1.09 -2.91 -1.58", "Ga 3.06 0.52 -1.58", "Se 2.93 2.58 2.32", "Se -0.77 -3.82 2.32", "Se 1.17 -0.67 -2.68", "Ga 1.04 3.79 1.31", "Ga -2.76 -2.79 1.31"], "next_states_found": [{"higher_by_eV": {"HSE06": 0.07}, "net_spin_μB": 1, "structure": "One Se lies 2.01 Å beyond the sheet's outer plane of atoms, in line with a site of Se along the normal, with 1 Se at 2.30 Å."}]}, {"charge": 0, "method": "HSE06", "net_spin_μB": 0, "structure": "One Se lies 2.09 Å beyond the sheet's outer plane of atoms, in line with a site of Se along the normal, with 1 Se at 2.27 Å.", "Bader_charges_e": ["Se -0.33"], "one_electron_levels_in_the_gap_eV": {"HSE06": ["0.71 (×2): filled, 91% on Se, 9% on Ga"], "r²SCAN+rVV10 with spin–orbit coupling": ["0.66 (×2): filled", "0.85 (×2): filled", "2.44 (×2): empty"]}, "nearest_atoms": ["Se 0.00 0.00 4.46", "Se -0.02 0.00 2.18", "Ga 1.98 1.16 1.21", "Ga -0.02 -2.30 1.21", "Ga -2.02 1.16 1.21"], "next_states_found": [{"higher_by_eV": {"HSE06": 0.04}, "net_spin_μB": 0, "structure": "One Se lies 0.38 Å outwards and 0.99 Å sideways from a site of Se, with 1 Se at 2.30 Å and 2 Ga at 2.48 Å. From it, that site's other neighbours are 1 Ga at 3.60 Å. One Se lies 1.17 Å outwards and 1.15 Å sideways from a site of Se, with 1 Se at 2.30 Å and 1 Ga at 2.41 Å. The sheet bends by 0.2 Å across the cell."}, {"higher_by_eV": {"HSE06": 0.41}, "net_spin_μB": 0, "structure": "One Ga lies 1.84 Å outwards and 0.18 Å sideways from a site of Ga, with 4 Se at 2.21, 2.51 (×2) and 2.54 Å. From it, that site's other neighbours are 1 Ga at 4.43 Å. One Se lies 0.98 Å from the sheet's middle plane, in a hollow, with 4 Ga at 2.51, 2.54 and 2.62 (×2) Å. One Se lies 2.21 Å outwards and 0.30 Å sideways from a site of Se, with 1 Ga at 2.21 Å. From it, that site's other neighbours are 2 Ga at 4.33 Å. Those two sites are 2.47 Å apart. The sheet bends by 0.3 Å across the cell."}]}, {"charge": -1, "method": "HSE06", "net_spin_μB": 1, "structure": "One Ga lies 1.70 Å outwards from a site of Ga, with 4 Se at 2.37 and 2.44 (×3) Å. From it, that site's other neighbours are 1 Ga at 3.68 Å. One Se lies 2.88 Å beyond the sheet's outer plane of atoms, leaning from its nearest atom, with 1 Ga at 2.37 Å.", "largest_moments_μB": ["Se 0.88"], "Bader_charges_e": ["Ga +1.12", "Se -0.45"], "one_electron_levels_in_the_gap_eV": {"HSE06": ["0.08 (×2): up, filled, 66% on Se, 34% on Ga", "0.65: up, filled, 55% on Se, 45% on Ga", "0.05: down, filled, 65% on Se, 35% on Ga", "0.16: down, filled, 79% on Se, 21% on Ga", "0.65: down, filled, 55% on Se, 45% on Ga", "1.73: down, empty, 89% on Se, 11% on Ga"], "r²SCAN+rVV10 with spin–orbit coupling": ["0.02 (×2): filled", "0.04: filled", "0.08: filled", "0.12: filled", "0.31: filled", "0.67 (×2): filled", "1.24: empty"]}, "charge_correction_eV": 0.8, "nearest_atoms": ["Ga 0.12 0.06 3.00", "Se -0.25 -0.14 5.33", "Ga 0.14 0.08 -0.68", "Se 0.15 2.47 2.60", "Se 2.22 -1.11 2.60", "Se -1.97 -1.14 2.56", "Ga 1.99 -3.17 1.24", "Ga -1.74 3.31 1.23", "Ga 3.88 0.08 1.22", "Ga 2.01 3.31 1.21", "Ga -1.74 -3.20 1.22", "Ga -3.64 0.08 1.22"], "next_states_found": [{"higher_by_eV": {"HSE06": 0.23}, "net_spin_μB": 1, "structure": "One Se lies 2.29 Å beyond the sheet's outer plane of atoms, leaning from its nearest atom, with 1 Se at 2.36 Å."}]}, {"charge": -2, "method": "HSE06", "net_spin_μB": 0, "structure": "One Se lies 2.44 Å beyond the sheet's outer plane of atoms, leaning from its nearest atom, with 1 Se at 2.32 Å. The sheet bends by 0.2 Å across the cell.", "Bader_charges_e": ["Se -0.53"], "one_electron_levels_in_the_gap_eV": {"HSE06": ["0.03: filled, 66% on Se, 34% on Ga", "0.13 (×2): filled, 64% on Se, 36% on Ga", "1.19: filled, 89% on Se, 11% on Ga", "1.27: filled, 87% on Se, 13% on Ga", "1.57: filled, 53% on Ga, 47% on Se"], "r²SCAN+rVV10 with spin–orbit coupling": ["0.04 (×2): filled", "0.12 (×4): filled", "1.16 (×2): filled", "1.37 (×2): filled", "1.49 (×2): filled"]}, "charge_correction_eV": 3.16, "nearest_atoms": ["Se 0.00 0.00 5.00", "Se -1.25 0.73 3.19", "Se 0.36 -2.43 2.53", "Se 2.29 0.90 2.53", "Ga -1.53 -1.10 1.51", "Ga 0.19 1.88 1.51"], "next_states_found": [{"higher_by_eV": {"HSE06": 0.17}, "net_spin_μB": 0, "structure": "One Se lies 2.73 Å beyond the sheet's outer plane of atoms, leaning from its nearest atom, with 1 Se at 2.30 Å. The sheet bends by 0.1 Å across the cell."}]}], "lowest_neutral_shapes_of_the_search": [{"method": "r²SCAN+rVV10, roughly, in the small cell", "above_the_lowest_eV": 0.0, "net_spin_μB": 0, "structure": "One Se lies 2.06 Å beyond the sheet's outer plane of atoms, in line with a site of Se along the normal, with 1 Se at 2.27 Å."}, {"method": "r²SCAN+rVV10, roughly, in the small cell", "above_the_lowest_eV": 0.31, "net_spin_μB": 0, "structure": "One Se lies 0.37 Å outwards and 0.97 Å sideways from a site of Se, with 1 Se at 2.30 Å and 2 Ga at 2.47 Å. From it, that site's other neighbours are 1 Ga at 3.52 Å. One Se lies 1.21 Å outwards and 1.15 Å sideways from a site of Se, with 1 Se at 2.30 Å and 1 Ga at 2.41 Å."}], "the_same_neutral_atoms_as_another_defect": {"lower_by_eV": {"HSE06": 0.91, "r²SCAN+rVV10": 0.9}, "method": "HSE06", "net_spin_μB": 0, "structure": "One Se lies in the sheet's middle plane, bridging two atoms, with 2 Ga at 2.31 Å. Of the host's atoms, these have drawn apart: Ga–Ga from 2.46 to 4.37 Å."}, "run_times": ["r²SCAN+rVV10 single point in our DFT code (48 atoms): 17 s on 4 vCPUs (AMD EPYC).", "r²SCAN+rVV10 rough relaxations of the search, up to eight in turn, in our DFT code, 16 runs (49 atoms): 155 to 1,828 s each on 4 vCPUs (AMD EPYC, Intel Xeon).", "relaxations with a learned potential, and not DFT (49 atoms): 7 s on one shared H100.", "relaxations with the learned potential PET-MAD, and not DFT (49 atoms): 114 s on 16 vCPUs (AMD EPYC).", "r²SCAN+rVV10 single point in our DFT code, 7 runs (144 to 145 atoms): 64 to 276 s each on 16 vCPUs (AMD EPYC, Intel Xeon).", "r²SCAN+rVV10 relaxation in our DFT code, 13 runs (145 atoms): 127 to 587 s each on 16 vCPUs (AMD EPYC).", "HSE06 single point in our DFT code (144 atoms): 14 s on one H200.", "HSE06 relaxation in our DFT code, 20 runs (145 atoms): 14 to 53 s each on one H200.", "r²SCAN+rVV10 search for a lower electronic state in our DFT code, 8 runs (145 atoms): 261 to 824 s each on 16 vCPUs (AMD EPYC).", "HSE06 search for a lower electronic state in our DFT code, 6 runs (145 atoms): 49 to 88 s each on one H200.", "screened hybrid single point in our DFT code (144 atoms): 48 s on one H200.", "screened hybrid single point with a search for a lower electronic state in our DFT code, 5 runs (145 atoms): 63 to 240 s each on one H200.", "rev-vdW-DF2 single point in our DFT code (144 atoms): 47 s on 16 vCPUs (AMD EPYC).", "rev-vdW-DF2 relaxation with a search for a lower electronic state in our DFT code, 5 runs (145 atoms): 164 to 556 s each on 16 vCPUs (AMD EPYC).", "r²SCAN+rVV10 spin–orbit single point in our DFT code (144 atoms): 16 s on one H200.", "r²SCAN+rVV10 spin–orbit single point with a search for a lower electronic state in our DFT code, 5 runs (145 atoms): 18 to 98 s each on one H200.", "HSE06 search for a lower electronic state in our DFT code, in which at least one calculation stopped for want of memory, 2 runs (145 atoms): 1,948 to 3,437 s each on 16 vCPUs (Intel Xeon).", "HSE06 search for a lower electronic state in our DFT code, 2 runs (145 atoms): 996 to 1,985 s each on 60 vCPUs (Intel Xeon)."]}